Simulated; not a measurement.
{"formula": "Cs2HgSe2", "space_group": "Pbam", "property": "relaxed structure and ground state", "method": {"name": "r²SCAN+D4", "program": "dft", "in_general": "The crystal is relaxed with density functional theory in a plane-wave PAW code, using r²SCAN+D4, with spin. That is r²SCAN, a meta-GGA functional, with the D4 correction for dispersion forces. DFT starts from a learned potential's guess (PET-MAD or PET-OMat) where that lies near the starting structure, and from the starting structure too where the guess goes far. A few collinear magnetic orders are tried wherever a moment survives, and the relaxation keeps the starting symmetry unless such an order lowers it. All this is at 0 K, for perfectly ordered crystals, without zero-point energy, spin–orbit coupling or a Hubbard U. D4 adds an attraction between pairs of atoms, whose strength goes by their elements, their numbers of neighbours and their estimated charges, and a term for triples. For many elements the pairs' strength can change abruptly with the number of neighbours, which put steps of up to 40 meV per atom in the energies of their measured crystals as we scaled the cells. Such steps turned up with Be, Na, Mg, K, Ca, Cr, Mn, Fe, Co, Ni, Rb, Sr, Tc, Ru, Pd, In, Sn, Cs, Ba, Eu, Re, Os, Tl and Pb, though seldom with some of them. Smaller ones, of up to about 7 meV per atom, also turned up with some of the other elements, most often Mo and W."}, "notes": ["The dispersion term of r²SCAN+D4 can change abruptly with an atom's number of neighbours. As we scaled measured crystals' cells, this put steps of up to 5 meV per atom in the energies of some with Cs. We didn't check this crystal or its elements' references for such a step. One could make its cell and energy wrong."], "values": {"volume_Å3_per_atom": 41.03, "density_g_per_cm3": 5.05, "formation_energy_eV_per_atom": -1.032, "band_gap_eV": 2.28, "least_direct_gap_eV": 2.31, "magnetic_order": "none"}, "structure": {"cell": {"a": 8.279, "b": 10.39, "c": 4.77}, "sites": [["Cs", "4g", 0.1067, 0.3326, 0], ["Hg", "2b", 0, 0, 0.5], ["Se", "4h", 0.2307, 0.5937, 0.5]], "relaxed_in": "r²SCAN+D4", "starting_structure": "a measured one from the Crystallography Open Database", "before_relaxation": {"space_group": "Pbam", "cell": {"a": 8.185, "b": 10.33, "c": 4.711}, "sites": [["Cs", "4g", 0.1078, 0.3331, 0], ["Hg", "2b", 0, 0, 0.5], ["Se", "4h", 0.2302, 0.5944, 0.5]]}}, "measured": ["Measured at 100 K: a = 8.185 Å, b = 10.330 Å and c = 4.711 Å (Donsbach and Dehnen, Inorganic Chemistry Frontiers, 2016; COD 4349600). The relaxed volume is 3.0% larger. In the measured cell, the relaxed fractional coordinates put every atom within 0.01 Å of its measured place."], "notes_on_the_results": {"notes": ["Relaxed Cs₂HgSe₂: space group Pbam, 10 atoms in the primitive cell, 41.03 Å³ per atom, 5.05 g/cm³", "Neighbours: Cs has 6 Se (2 at 3.70, 2 at 3.75 and 2 at 3.76 Å) [distorted CsSe₆ trigonal prism]. Hg has 2 Se at 2.43 Å (180° apart). Se has 1 Hg at 2.43 Å and 6 Cs (2 at 3.70, 2 at 3.75 and 2 at 3.76 Å). The shortest Cs–Cs distance is 3.90 Å.", "Formation energy: −1.032 eV per atom, from bcc Cs (space group Im-3m), solid Hg (space group R-3m) and trigonal Se (space group P3_121).", "Magnetism: no moments survive from a start with parallel spins.", "Band gap (r²SCAN+D4): 2.28 eV, indirect, from a point near k = (0.39, 0, 0) to Γ. At their nearest, the two edges' k-points lie 0.30 Å⁻¹ apart. The least direct gap is 2.31 eV, at Γ. Here k is in the reciprocal axes of the conventional cell."]}, "run_times": {"this_calculation": ["r²SCAN+D4 single point (10 atoms, 45 k-points, spin-polarised): 16 s on 4 vCPUs (AMD EPYC).", "r²SCAN+D4 relaxation (10 atoms, 45 k-points, 5 steps): 13 s on 4 vCPUs (AMD EPYC).", "r²SCAN+D4 relaxation (10 atoms, 96 k-points, 2 steps): 11 s on 16 vCPUs (Intel Xeon).", "r²SCAN+D4 single point with band energies (10 atoms, 45 k-points, bands at 52 k-points): 7 s on 16 vCPUs (AMD EPYC).", "r²SCAN+D4 single point with band energies, 2 runs (10 atoms, 45 k-points): 8 s (bands at 8 k-points) and 11 s (bands at 21 k-points) on 4 vCPUs (AMD EPYC).", "Together these used 8.0 vCPU-minutes."]}}